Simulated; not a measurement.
{"title": "Selective deposition: binding and first reactions of Hf(OtBu)₄ [tetrakis(tert-butoxo)hafnium] on bare Ru(0001)", "notation": "A star marks what is bound to the surface. OtBu is tert-butoxo.", "series": [{"series": "Selective deposition: Hf(OtBu)₄ [tetrakis(tert-butoxo)hafnium] on each surface", "what_changes": "the surface"}, {"series": "Selective deposition: each precursor on bare Ru(0001)", "what_changes": "the precursor"}], "method": {"slab": "The slab was cut from the bulk crystal, with 4 atomic layers. The lowest 2 are held at the bulk's places. Its pattern was then repeated in a wider cell. For this record DFT relaxed all but the 50 held atoms of the slab's 100 (Ru₁₀₀), in a periodic cell of 13.49 by 13.49 Å at 120° (1.57 nm²) that is 30 Å high.", "dft": "Plane-wave PAW DFT, with a cutoff of 540 eV (around which the plane waves fade out), a 3×3 mesh of k-points shifted from Γ by 0.5 and 0.5 of a step, Gaussian smearing of 0.2 eV and a dipole correction. Each gas is one molecule in a box, at the same cutoff. Structures were converged on r²SCAN+rVV10's own forces, to 0.03 eV/Å unless a doubt says otherwise, by our optimiser, in which a learned potential only chooses the next point. Each energy is then a single point with a search for lower electronic states, magnetic ones included. The values in optB88-vdW, rev-vdW-DF2 and RPBE are such single points on r²SCAN+rVV10's structures, and not those methods' own minima or saddles. RPBE has no dispersion term, so can put a state that dispersion binds, as it does a large adsorbed molecule, far too high.", "search_for_poses": "Poses of the whole molecule were proposed by the learned potential PET-MAD-S 1.6.0 and another learned potential, from 240 starts and by brief heating. DFT relaxed 6 of the lowest. The bound state is the lowest that stayed whole, of those and of the reactions' own starts, and a lower one may exist.", "search_for_reactions": "The sorts of reaction were chosen by rule, from the molecule's groups and the face's sites. Each was searched with the potential PET-MAD (PET-MAD-S 1.6, learned from r²SCAN without spin), with D3(BJ) added, from many docked starts at a few sites of each kind and from the lowest poses, by climbing from half-made bonds and by driving them. DFT followed the likeliest paths of the likeliest sorts, going by their tops and by how firmly their products are held. A product is its own path's, and a lower one may lie at another site. A saddle has a negative curvature in DFT, and was followed down on both sides. No barrier was searched for between the gas, the bound state and a path's own start. A lower path, or another reaction altogether, may exist.", "warnings": "The optimiser's points go through the program's interface for dynamics, which can warn of a trajectory's energy whenever the search jumps to an unrelated structure. A real change of electronic state at a given structure shows against its single point, and is then listed as a doubt.", "states": "All of these are r²SCAN+rVV10's, unless a key names another method. An atom's number is its place in the cell, and a bonded neighbour is any atom within about 1.3 times the sum of the covalent radii, which at a saddle can be a mere contact. Energies count from the surface before the step, with any arriving gas far away. An imaginary wavenumber is from DFT's curvature along a direction that the optimiser's model gave, so its size is a lower limit. Where a molecule has no bound empty level, its LUMO is a state of its box. A d band's centre is taken from 10 eV below the Fermi level to 5 eV above. The dipole is the whole cell's, and is positive where its positive end is on top. Lists of vibrations hold the other atoms still, and so can give a smaller imaginary one. Positions are those of the molecule and the atoms that hold it, with the vacuum along +z."}, "known_errors": ["This method's transition states missed our check against measurements: r²SCAN+rVV10 put 18 of 19, mostly of small molecules on silicon and metals, lower against the gas than experiments do, and was off by 0.38 eV on average (76% of their mean size, or 3.7 decades in a rate at 250 °C), and rev-vdW-DF2 by 0.30 eV (59%). A second check judged r²SCAN+rVV10's mean errors by pass marks that we fixed beforehand. Its measurements are mostly of small molecules, and its desorptions mostly of weakly bound ones, near 200 K. The 55 free-energy barriers to desorption from metals were 22% off, mostly too high, which passes, but is no better than guessing one value for all (rev-vdW-DF2 was 30% off, mostly too low, and misses). Without Au and Ag r²SCAN+rVV10's error is 32%, which would miss. The 31 on bare oxides and graphite were 18% off, which passes (rev-vdW-DF2 was 29% off, and misses). The 20 prefactors of desorption were 1.5 decades off, mostly too high, which only just passes, but is no better than guessing one value for all. The 16 free-energy barriers to a first reaction on metals were 26% off, mostly too low, which misses (rev-vdW-DF2 was 26% off, mostly too low, and misses). The 14 free-energy barriers to a layer's decomposition on metals were 51% off, mostly too high, which misses, and is no better than guessing one value for all (rev-vdW-DF2 was 50% off, and misses). The worst was four times too high, in a perfect layer that left its fragments no free site, and 3 more layers gave no value. The 10 chances that a precursor reacts at a collision were 4.2 decades off, too high in 8, which misses, and is no better than guessing one value for all (rev-vdW-DF2 was 4.0 decades off, too high in 8, and misses). About half of those references are our estimates from the dose that saturates a face, whereas the calculation is for its best site. The 12 chances that H₂ or CH₄ reacts at a collision with a metal were 1.6 decades off, too high in 12, which passes (rev-vdW-DF2 was 1.0 decades off, too high in 10, and passes). The 43 full layers' densities were 27% off, which misses. On metals the outcome was right for 42 of 43 molecules that react on heating, and 18 of 27 that leave whole, which misses. Another 5 of its slowest cases hadn't ended. No rate was checked for a precursor of Mo, Ru or Hf, on a native oxide, or for any precursor on a layer.", "In r²SCAN+rVV10, 39 bound states moved by 0.02 eV on average (1% of the binding), and by 0.2 eV at most. The tops of 34 fastest reactions moved by 0.11 eV (11% of the barrier): four were lower by 0.1 to 0.5 eV, and three were higher, the worst by 0.8 and 1.2 eV. Once a slower reaction's top fell by 0.5 eV, which made it the fastest. Both searches share their potentials and their rules for sites, so they can miss the same path.", "Outside the rates, energies are electronic ones, extrapolated to no smearing, with no zero-point, thermal or entropy terms and no spin–orbit coupling. They hold for this slab and coverage, and the slab's size wasn't varied for this case.", "The face is one ideal slab, without steps, defects or impurities other than any that its description names, and it carries one such molecule in each cell.", "These are calculated steps on ideal slabs, and no forecast of whether or where a film grows, even where the methods agree. A rule that we built on such steps called 22 of 50 published cases of selective deposition rightly (44%), where always saying “no selectivity” gets 25."], "binding": {"value": {"quantity": "adsorption energy, which is negative where it binds. With its sign turned it's the barrier to desorption, if none lies in the way of adsorption", "eV": {"r²SCAN+rVV10": -2.9, "optB88-vdW": -2.38, "rev-vdW-DF2": -2.1, "RPBE": 2.02}, "agreement": "The slab's 3 methods with dispersion agree on the sign, and span 0.80 eV, or 28% of r²SCAN+rVV10's value. RPBE, without dispersion, has the opposite sign to r²SCAN+rVV10."}, "relaxed_poses_above_the_lowest_in_r²SCAN+rVV10_eV": "0.00, 0.00, 0.06, 1.31, 1.31, 1.33. These are the relaxations' own energies, before any search for a lower magnetic state.", "held_by": "4 bonds between its Hf and the face's Ru and 2 bonds between its O and the face's Ru", "shortest_distances_Å": {"its Hf to the face's Ru": 2.95, "its O to the face's Ru": 2.15}, "its_most_stretched_bond": "Hf–O, by 13%", "states": {"the surface alone": {"bonded_neighbours_Å": {"Ru87": "9 Ru at 2.57 to 2.70", "Ru91": "9 Ru at 2.57 to 2.70"}, "bader_charges_e": {"Ru87": -0.06, "Ru91": -0.06}, "work_function_eV": 5.14, "d_band_centres_from_the_fermi_level_eV": {"Ru87": -1.65, "Ru91": -1.65}, "dipole_e_Å": 0.04}, "the free molecule": {"bonded_neighbours_Å": {"Hf101": "O106 1.92, O148 1.92, O120 1.92, O134 1.92"}, "bader_charges_e": {"Hf101": 2.64}, "homo_lumo_gap_eV": {"r²SCAN+rVV10": 5.77}}, "the bound molecule": {"bonded_neighbours_Å": {"Ru87": "9 Ru at 2.55 to 2.79, Hf101 2.95", "Ru91": "9 Ru at 2.55 to 2.79, Hf101 2.95", "Hf101": "O134 1.92, O106 1.92, O120 2.16, O148 2.17, Ru91 2.95, Ru87 2.95, Ru92 3.37, Ru86 3.39"}, "bader_charges_e": {"Ru87": -0.24, "Ru91": -0.25, "Hf101": 2.5, "sum over the atoms from the gas": -0.07}, "work_function_eV": 3.75, "dipole_e_Å": 1.23}}, "vibrations": {"method": "r²SCAN+rVV10, harmonic, with imaginary wavenumbers written as negative", "moving_atoms": "C16H36HfO4", "zero_point_energy_less_the_reactants_eV": -0.07, "wavenumbers_per_cm": [3144, 3143, 3123, 3123, 3121, 3120, 3117, 3117, 3104, 3103, 3103, 3103, 3097, 3097, 3096, 3096, 3072, 3072, 3067, 3067, 3046, 3046, 3040, 3040, 3036, 3036, 3021, 3021, 2985, 2985, 2982, 2982, 2740, 2732, 2724, 2717, 1502, 1499, 1497, 1493, 1484, 1483, 1482, 1481, 1478, 1477, 1474, 1471, 1466, 1466, 1465, 1465, 1456, 1455, 1452, 1452, 1433, 1431, 1412, 1412, 1401, 1400, 1388, 1386, 1373, 1373, 1370, 1370, 1334, 1333, 1313, 1312, 1246, 1246, 1245, 1244, 1231, 1230, 1218, 1216, 1191, 1181, 1154, 1153, 1038, 1038, 1036, 1035, 1034, 1034, 1025, 994, 988, 988, 949, 949, 915, 914, 909, 909, 908, 908, 891, 891, 888, 884, 876, 873, 792, 791, 766, 763, 549, 538, 521, 521, 502, 500, 478, 473, 468, 466, 461, 457, 420, 414, 404, 401, 358, 358, 353, 351, 351, 346, 329, 324, 291, 282, 270, 270, 259, 252, 251, 249, 244, 234, 212, 206, 200, 182, 164, 152, 151, 142, 128, 126, 117, 103, 94, 94, 82, 81, 77, 77, 63, 62, 53, 45, 40, 31, 26]}, "positions_Å": "Ru86 -10.82 17.15 12.39; Ru87 -13.51 17.09 12.27; Ru91 -12.12 19.51 12.27; Ru92 -14.80 19.44 12.39; Hf101 -12.82 18.31 14.87; C102 -14.15 16.01 18.11; C103 -14.25 15.83 16.59; C104 -15.71 15.80 16.15; C105 -13.54 14.55 16.16; O106 -13.61 16.94 15.97; H107 -14.63 15.17 18.61; H108 -13.11 16.05 18.42; H109 -14.65 16.93 18.42; H110 -16.24 16.68 16.51; H111 -16.21 14.91 16.54; H112 -15.77 15.77 15.06; H113 -13.53 14.48 15.06; H114 -14.07 13.67 16.54; H115 -12.52 14.53 16.53; C116 -15.21 19.69 16.87; C117 -15.66 19.94 15.43; C118 -15.76 21.45 15.20; C119 -17.01 19.28 15.20; O120 -14.67 19.37 14.54; H121 -14.24 20.15 17.05; H122 -15.94 20.11 17.57; H123 -15.13 18.62 17.05; H124 -16.27 21.94 16.03; H125 -14.78 21.90 15.05; H126 -16.43 21.68 14.33; H127 -17.54 19.74 14.33; H128 -16.92 18.20 15.06; H129 -17.70 19.47 16.03; C130 -12.10 22.06 16.15; C131 -11.39 20.78 16.59; C132 -9.93 20.81 16.15; C133 -11.49 20.61 18.10; O134 -12.03 19.67 15.97; H135 -11.58 22.94 16.54; H136 -12.11 22.13 15.06; H137 -13.13 22.08 16.51; H138 -9.87 20.83 15.06; H139 -9.40 19.93 16.52; H140 -9.43 21.70 16.54; H141 -11.01 21.44 18.61; H142 -12.54 20.57 18.42; H143 -11.01 19.68 18.42; C144 -9.89 15.16 15.21; C145 -9.99 16.67 15.43; C146 -8.63 17.33 15.20; C147 -10.44 16.93 16.87; O148 -10.97 17.24 14.54; H149 -9.38 14.67 16.04; H150 -10.86 14.71 15.06; H151 -9.22 14.93 14.34; H152 -7.95 17.14 16.04; H153 -8.73 18.41 15.06; H154 -8.10 16.87 14.34; H155 -9.71 16.51 17.57; H156 -11.41 16.47 17.05; H157 -10.52 18.00 17.05"}, "reactions": [{"sort": "scission of one of its C–H bonds", "equation": "Hf(OtBu)₄ → C₁₆H₃₅HfO₄* + H*, by C–H scission", "reacting_bonds": {"where_the_path's_search_began": "at a C bonded to one C and three H, over one Ru atom", "bonds_to_break": ["C146–H152"], "pairs_that_the_search_drew_together": ["H152–Ru80", "C146–Ru80"]}, "outcome": "One saddle was found on the path.", "values": [{"quantity": "barrier, from the bound molecule to the highest saddle", "eV": {"r²SCAN+rVV10": 0.58, "optB88-vdW": 0.66, "rev-vdW-DF2": 0.55, "RPBE": 0.65}, "agreement": "The slab's 3 methods with dispersion span 0.11 eV, or 19% of r²SCAN+rVV10's value."}, {"quantity": "energy of the highest saddle, from the reactants apart", "eV": {"r²SCAN+rVV10": -2.32, "optB88-vdW": -1.72, "rev-vdW-DF2": -1.55, "RPBE": 2.68}, "agreement": "The slab's 3 methods with dispersion agree on the sign, and span 0.77 eV, or 33% of r²SCAN+rVV10's value. RPBE, without dispersion, has the opposite sign to r²SCAN+rVV10."}, {"quantity": "reaction energy with all the products on the surface, from the reactants apart", "eV": {"r²SCAN+rVV10": -3.14, "optB88-vdW": -2.42, "rev-vdW-DF2": -2.28, "RPBE": 2.12}, "agreement": "The slab's 3 methods with dispersion agree on the sign, and span 0.86 eV, or 27% of r²SCAN+rVV10's value. RPBE, without dispersion, has the opposite sign to r²SCAN+rVV10."}], "states": [{"state": "the path's start", "is": "a minimum", "energy_eV": -2.89, "lengths_Å": {"C146–H152": 1.12, "H152–Ru80": 2.04, "C146–Ru80": 2.94}, "bonded_neighbours_Å": {"Ru80": "9 Ru at 2.57 to 2.76", "C146": "H153 1.09, H154 1.09, H152 1.12, C145 1.53", "H152": "C146 1.12"}, "bader_charges_e": {"Ru80": -0.02, "C146": 0.01, "H152": -0.06, "sum over the atoms from the gas": -0.07}, "work_function_eV": 3.75, "dipole_e_Å": 1.23, "other_bonds_since_the_reactants": "Ru84–Hf101, Ru84–O148, Ru88–Hf101, Ru89–Hf101, Ru93–Hf101 and Ru93–O134 formed"}, {"state": "the saddle", "is": "a saddle", "energy_eV": -2.32, "lengths_Å": {"C146–H152": 1.55, "H152–Ru80": 1.66, "C146–Ru80": 2.29}, "imaginary_wavenumber_per_cm": 1004, "bonded_neighbours_Å": {"Ru80": "H152 1.66, C146 2.29, 9 Ru at 2.64 to 2.77", "C146": "H153 1.09, H154 1.10, C145 1.53, Ru80 2.29", "H152": "Ru80 1.66"}, "bader_charges_e": {"Ru80": 0.06, "C146": -0.17, "H152": -0.03, "sum over the atoms from the gas": -0.22}, "work_function_eV": 3.78, "dipole_e_Å": 1.21, "other_bonds_since_the_reactants": "Ru79–H155, Ru84–Hf101, Ru84–O148, Ru88–Hf101, Ru89–Hf101, Ru93–Hf101 and Ru93–O134 formed"}, {"state": "the path's end", "is": "a minimum", "energy_eV": -3.14, "lengths_Å": {"C146–H152": 2.78, "H152–Ru80": 1.88, "C146–Ru80": 2.15}, "bonded_neighbours_Å": {"Ru80": "H152 1.88, C146 2.15, 9 Ru at 2.60 to 2.81", "C146": "H154 1.10, H153 1.15, C145 1.54, Ru80 2.15, Ru85 2.48", "H152": "Ru100 1.87, Ru80 1.88, Ru96 1.89"}, "bader_charges_e": {"Ru80": 0.18, "C146": -0.24, "H152": -0.28, "sum over the atoms from the gas": -0.62}, "work_function_eV": 3.82, "dipole_e_Å": 1.17, "other_bonds_since_the_reactants": "Ru84–Hf101, Ru84–O148, Ru85–C146, Ru85–H153, Ru88–Hf101, Ru89–Hf101, Ru93–Hf101, Ru93–O134 and 2 more formed"}], "vibrations_at_its_top": {"method": "r²SCAN+rVV10, harmonic, with imaginary wavenumbers written as negative", "moving_atoms": "C16H36HfO4Ru", "zero_point_energy_less_the_reactants_eV": -0.23, "wavenumbers_per_cm": [3143, 3140, 3124, 3121, 3116, 3112, 3104, 3103, 3102, 3102, 3101, 3096, 3096, 3096, 3095, 3074, 3072, 3069, 3064, 3046, 3040, 3039, 3037, 3036, 3027, 3020, 3019, 2991, 2989, 2988, 2983, 2974, 2794, 2770, 2645, 1879, 1523, 1501, 1498, 1495, 1487, 1484, 1483, 1481, 1479, 1476, 1472, 1468, 1467, 1465, 1461, 1458, 1453, 1450, 1441, 1426, 1425, 1409, 1406, 1401, 1400, 1387, 1380, 1373, 1373, 1370, 1370, 1339, 1320, 1316, 1247, 1245, 1245, 1243, 1232, 1230, 1222, 1202, 1195, 1188, 1182, 1154, 1106, 1047, 1039, 1038, 1036, 1035, 1035, 1030, 999, 992, 979, 950, 948, 938, 913, 910, 909, 908, 907, 900, 899, 885, 877, 866, 792, 791, 775, 762, 745, 596, 539, 532, 522, 521, 493, 481, 478, 471, 469, 466, 462, 457, 406, 392, 378, 376, 357, 355, 353, 350, 337, 322, 309, 294, 284, 272, 271, 263, 259, 257, 251, 242, 241, 232, 216, 204, 200, 189, 182, 168, 162, 152, 150, 141, 135, 133, 119, 108, 99, 90, 87, 79, 78, 73, 63, 58, 51, 42, 41, 33, 27, -1007]}, "positions_Å": {"the saddle": "Ru79 4.08 0.78 12.31; Ru80 1.34 0.81 12.40; Ru84 2.69 3.16 12.35; Ru93 2.69 7.73 12.40; Hf101 2.60 5.30 14.86; C102 6.25 6.34 16.24; C103 5.42 5.13 16.64; C104 5.16 5.12 18.14; C105 6.12 3.84 16.21; O106 4.16 5.20 15.97; H107 7.25 6.28 16.67; H108 6.35 6.38 15.15; H109 5.78 7.26 16.58; H110 4.65 6.03 18.46; H111 6.10 5.05 18.69; H112 4.54 4.26 18.42; H113 5.56 2.97 16.55; H114 7.12 3.79 16.64; H115 6.22 3.81 15.12; C116 -0.97 6.60 16.22; C117 -0.26 5.29 16.56; C118 -1.08 4.12 16.02; C119 -0.06 5.16 18.07; O120 1.01 5.28 15.94; H121 -1.02 6.73 15.13; H122 -1.99 6.61 16.61; H123 -0.43 7.45 16.65; H124 -2.09 4.13 16.44; H125 -1.16 4.19 14.93; H126 -0.61 3.16 16.27; H127 0.45 4.23 18.31; H128 0.54 5.99 18.44; H129 -1.02 5.17 18.58; C130 1.46 9.43 15.28; C131 2.69 8.55 15.48; C132 3.96 9.38 15.30; C133 2.67 7.99 16.91; O134 2.67 7.45 14.55; H135 1.32 10.12 16.11; H136 1.60 10.09 14.39; H137 0.56 8.83 15.15; H138 4.84 8.74 15.18; H139 4.11 10.06 16.13; H140 3.87 10.03 14.41; H141 2.67 8.80 17.63; H142 1.78 7.38 17.06; H143 3.55 7.37 17.08; C144 2.31 2.28 16.65; C145 2.52 1.93 15.17; C146 1.34 1.10 14.67; C147 3.84 1.17 15.03; O148 2.59 3.18 14.45; H149 2.23 1.37 17.24; H150 3.15 2.87 17.01; H151 1.40 2.87 16.77; H152 1.55 -0.13 13.75; H153 0.41 1.68 14.70; H154 1.19 0.27 15.37; H155 3.80 0.39 14.22; H156 4.04 0.54 15.90; H157 4.68 1.84 14.89", "the path's end": "Ru80 1.32 0.85 12.38; Ru84 2.71 3.19 12.34; Ru85 0.00 3.09 12.32; Ru93 2.69 7.76 12.39; Ru96 -0.01 -1.57 12.31; Ru100 2.72 -1.59 12.32; Hf101 2.50 5.55 14.87; C102 6.26 6.33 16.27; C103 5.30 5.19 16.60; C104 5.08 5.09 18.11; C105 5.82 3.88 16.05; O106 4.05 5.47 16.00; H107 7.25 6.13 16.67; H108 6.35 6.44 15.18; H109 5.90 7.27 16.69; H110 4.68 6.03 18.50; H111 6.02 4.88 18.62; H112 4.37 4.29 18.33; H113 5.13 3.07 16.26; H114 6.80 3.63 16.47; H115 5.94 3.95 14.96; C116 -0.91 7.22 16.18; C117 -0.42 5.80 16.46; C118 -1.41 4.81 15.85; C119 -0.29 5.57 17.97; O120 0.86 5.61 15.86; H121 -0.91 7.40 15.10; H122 -1.93 7.35 16.54; H123 -0.28 7.96 16.67; H124 -2.42 4.97 16.25; H125 -1.46 4.96 14.76; H126 -1.13 3.77 16.03; H127 0.04 4.55 18.18; H128 0.43 6.26 18.39; H129 -1.25 5.73 18.46; C130 1.57 9.74 15.19; C131 2.73 8.78 15.45; C132 4.06 9.50 15.26; C133 2.67 8.26 16.88; O134 2.64 7.66 14.55; H135 1.47 10.47 15.99; H136 1.79 10.37 14.29; H137 0.63 9.21 15.07; H138 4.89 8.79 15.17; H139 4.26 10.18 16.09; H140 4.06 10.16 14.37; H141 2.66 9.09 17.59; H142 1.77 7.66 17.04; H143 3.53 7.63 17.10; C144 1.61 2.60 16.53; C145 2.06 2.26 15.11; C146 0.87 1.79 14.26; C147 3.16 1.20 15.24; O148 2.59 3.43 14.48; H149 1.33 1.69 17.06; H150 2.43 3.08 17.08; H151 0.76 3.28 16.52; H152 1.37 -0.77 13.33; H153 0.18 2.71 14.26; H154 0.26 1.06 14.80; H155 3.84 1.23 14.36; H156 2.74 0.19 15.32; H157 3.80 1.40 16.09"}}, {"sort": "scission of its Hf–OtBu bond", "equation": "Hf(OtBu)₄ → Hf(OtBu)₃* + OtBu*", "reacting_bonds": {"where_the_path's_search_began": "with only the ligand brought to a Ru atom bonded to nine Ru", "bonds_to_break": ["Hf101–O148"], "pairs_that_the_search_drew_together": ["O148–Ru89"]}, "outcome": "One saddle was found on the path. The product has a lower form, which a learned potential found and DFT relaxed, and the way to it wasn't calculated. The reaction energy is that form's.", "doubts": ["Some of these results are doubtful; see the notes after them."], "values": [{"quantity": "barrier, from the bound molecule to the highest saddle", "eV": {"r²SCAN+rVV10": 0.46, "optB88-vdW": 0.45, "rev-vdW-DF2": 0.44, "RPBE": 0.38}, "agreement": "The slab's 3 methods with dispersion span 0.02 eV, or 4% of r²SCAN+rVV10's value."}, {"quantity": "energy of the highest saddle, from the reactants apart", "eV": {"r²SCAN+rVV10": -2.44, "optB88-vdW": -1.93, "rev-vdW-DF2": -1.66, "RPBE": 2.4}, "agreement": "The slab's 3 methods with dispersion agree on the sign, and span 0.78 eV, or 32% of r²SCAN+rVV10's value. RPBE, without dispersion, has the opposite sign to r²SCAN+rVV10."}, {"quantity": "reaction energy with all the products on the surface, from the reactants apart", "eV": {"r²SCAN+rVV10": -3.35, "optB88-vdW": -2.72, "rev-vdW-DF2": -2.49, "RPBE": 1.57}, "agreement": "The slab's 3 methods with dispersion agree on the sign, and span 0.86 eV, or 26% of r²SCAN+rVV10's value. RPBE, without dispersion, has the opposite sign to r²SCAN+rVV10."}], "states": [{"state": "the saddle", "is": "a saddle", "energy_eV": -2.44, "lengths_Å": {"Hf101–O148": 3.35, "O148–Ru89": 2.3}, "imaginary_wavenumber_per_cm": 76, "bonded_neighbours_Å": {"Ru89": "O148 2.30, 9 Ru at 2.60 to 2.76", "Hf101": "O106 1.92, O120 1.93, O134 2.00, Ru85 2.68, Ru80 3.05, Ru84 3.29", "O148": "C145 1.45, Ru90 2.11, Ru89 2.30"}, "bader_charges_e": {"Ru89": 0.11, "Hf101": 2.37, "O148": -1.08, "sum over the atoms from the gas": -0.17}, "work_function_eV": 3.6, "dipole_e_Å": 1.36, "other_bonds_since_the_reactants": "Ru80–Hf101, Ru80–O134, Ru84–Hf101, Ru85–Hf101 and Ru90–O148 formed"}, {"state": "the settled product", "bonded_neighbours_Å": {"Ru89": "O148 2.15, 9 Ru at 2.59 to 2.73", "Hf101": "O120 1.91, O134 1.99, O106 2.00, Ru80 2.58, Ru96 3.00, Ru76 3.05", "O148": "C145 1.46, Ru94 2.13, Ru89 2.15, Ru90 2.18"}, "bader_charges_e": {"Ru89": 0.12, "Hf101": 2.28, "O148": -1.07}, "work_function_eV": 3.4, "dipole_e_Å": 1.53}], "notes_on_the_results": {"doubts": ["Another proposed path, which might be lower, came to nothing in DFT. The path has a hump, at which no saddle was found.", "In the saddle the molecule comes within 2.9 Å of its periodic image, so the values are those of a crowded layer.", "At the saddle none of the step's own bonds is clearly forming or breaking: each is either well beyond a bond's length or little changed by the unstable mode, in which O148 moves most. So it's either a very loose saddle or that of another motion on the way, such as a group's turning. Values that rest on it are this path's, and a better path may lie lower."]}}], "rates": {"about": "Rates are by transition-state theory, from each named method's energies on r²SCAN+rVV10's structures, with a value for each temperature. The spread is the range of the methods' logarithms. rev-vdW-DF2 and optB88-vdW are close kin, so their agreement shows little. Gases are ideal, with their translation, rigid rotation, symmetry number and spin. Calculated vibrations are r²SCAN+rVV10's harmonic ones, of the whole molecule and of the surface's light atoms that it engages. A small imaginary one counts as real, and any under 50 cm⁻¹ is raised to that. Estimated vibrations come from a rule of ours, which turns a gas's rigid motions into soft vibrations and is fitted to calculated ones, so their prefactors are only typical ones. On 919 calculated states, most of them outside that fit, it misses the free energy's thermal part by 12% on average (about 13-fold in a rate at 280 °C), and by far more with bulky ligands, so it's shifted to match a like calculated state where there is one. Every site is taken to cover 0.2 nm², to match the calculated one, to ignore its neighbours and to trap each molecule that strikes it while it's empty. Desorption follows from that by detailed balance. “At once” marks a constant over kT/h, about 10¹³ s⁻¹, where this theory fails and no spread is given. A reaction's rate is how fast an unreacted site is converted for good, if that were its only reaction. A product can fall back until its by-product leaves, or until a further step uses it up, which is assumed to take a second. Only the time that a site spends unreacted is counted, so a rate can exceed that step's. An H atom that splits off an arriving molecule on a metal is assumed not to return. The rate includes the wait for a molecule, so it can't exceed the collisions, and methods that all reach that limit may still differ on the barrier. Tunnelling, other conformers and a weakly bound molecule's free gliding are left out, so the spread isn't the whole error. These are single steps on an ideal face, and not rates of growth.", "celsius": [150, 250, 350, 450], "gas_pressure_Pa": 10, "log10_collisions_with_a_site_per_second": [4.1, 4.0, 4.0, 4.0], "the_whole_molecule": {"vibrations": "calculated", "entropy_of_adsorption_J_per_mol_K_at_250_C_and_1_bar": -284, "desorption": {"log10_prefactor_per_second_at_250_C": 22.7, "arrhenius_activation_energy_eV_at_250_C": {"r²SCAN+rVV10": 2.95, "rev-vdW-DF2": 2.15, "optB88-vdW": 2.42}, "log10_rate_constant_per_second": {"r²SCAN+rVV10": [-12.5, -5.8, -1.2, 2.0], "rev-vdW-DF2": [-3.0, 2.0, 5.3, 7.6], "optB88-vdW": [-6.2, -0.7, 3.0, 5.7], "spread": [9.5, 7.8, 6.5, 5.6]}}, "log10_share_of_sites_taken_if_it_did_not_react": {"r²SCAN+rVV10": [0.0, 0.0, 0.0, 0.0], "rev-vdW-DF2": [0.0, 0.0, -1.3, -3.7], "optB88-vdW": [0.0, 0.0, 0.0, -1.7], "spread": [0.0, 0.0, 1.3, 3.7]}}, "reactions": [{"equation": "Hf(OtBu)₄ → C₁₆H₃₅HfO₄* + H*, by C–H scission", "note": "By r²SCAN+rVV10 at 350 °C its H could return within a second, so its rate holds only if that H is carried off.", "vibrations": "calculated and estimated", "over_its_transition_state_from_the_bound_molecule": {"log10_prefactor_per_second_at_250_C": 13.2, "arrhenius_activation_energy_eV_at_250_C": {"r²SCAN+rVV10": 0.46, "rev-vdW-DF2": 0.44, "optB88-vdW": 0.54}, "log10_rate_constant_per_second": {"r²SCAN+rVV10": [7.7, 8.7, 9.4, 10.0], "rev-vdW-DF2": [8.0, 9.0, 9.7, 10.2], "optB88-vdW": [6.8, 8.0, 8.9, 9.5], "spread": [1.2, 1.0, 0.8, 0.7]}}, "log10_reverse_rate_constant_per_second": {"r²SCAN+rVV10": [3.4, 5.0, 6.1, 7.0], "rev-vdW-DF2": [4.4, 5.8, 6.8, 7.5], "optB88-vdW": [4.8, 6.2, 7.1, 7.8], "spread": [1.4, 1.2, 1.0, 0.8]}, "log10_chance_that_a_colliding_molecule_reacts_before_it_leaves": {"r²SCAN+rVV10": [0.0, 0.0, 0.0, 0.0], "rev-vdW-DF2": [0.0, 0.0, 0.0, 0.0], "optB88-vdW": [0.0, 0.0, 0.0, 0.0], "spread": [0.0, 0.0, 0.0, 0.0]}, "log10_rate_per_site_per_second_if_it_were_the_only_reaction": {"r²SCAN+rVV10": [4.1, 4.0, 4.0, 4.0], "rev-vdW-DF2": [4.1, 4.0, 4.0, 4.0], "optB88-vdW": [4.1, 4.0, 4.0, 4.0], "spread": [0.0, 0.0, 0.0, 0.0]}}, {"equation": "Hf(OtBu)₄ → Hf(OtBu)₃* + OtBu*", "vibrations": "calculated", "over_its_transition_state_from_the_bound_molecule": {"log10_prefactor_per_second_at_250_C": 13.6, "log10_rate_constant_per_second": {"r²SCAN+rVV10": [8.1, 9.2, 9.9, 10.4], "rev-vdW-DF2": [8.3, 9.3, 10.0, 10.5], "optB88-vdW": [8.2, 9.3, 10.0, 10.5], "spread": [0.2, 0.1, 0.1, 0.1]}}, "log10_rate_per_site_per_second_if_it_were_the_only_reaction": {"r²SCAN+rVV10": [4.1, 4.0, 3.9, 3.7], "rev-vdW-DF2": [4.1, 3.9, 2.8, 0.1], "optB88-vdW": [4.0, 3.8, 3.6, 1.7], "spread": [0.1, 0.2, 1.1, 3.6]}}]}, "run_times": ["placing of the adsorbate's starts, by geometry alone: 15 s on 4 vCPUs (AMD EPYC).", "relaxations with a learned potential, and not DFT, 2 runs (157 atoms): 3 to 49 s each on one shared H100.", "anneals by molecular dynamics, and relaxations with a learned potential, and not DFT, 3 runs (157 atoms): 38 to 87 s each on one shared H100.", "search for poses with the learned potential PET-MAD-S 1.6.0 and D3 (157 atoms): 2,164 s on 16 vCPUs (AMD EPYC).", "r²SCAN+rVV10 relaxation, with the learned potential PET-MAD choosing the steps, 9 runs (100 to 157 atoms): 138 to 1,455 s each on 32 vCPUs (AMD EPYC).", "r²SCAN+rVV10 single point, with a search for lower electronic states, 10 runs (100 to 157 atoms): 888 to 2,310 s each on 32 vCPUs (AMD EPYC, Intel Xeon).", "r²SCAN+rVV10 relaxation of a molecule in the DFT code, with the learned potential PET-MAD choosing the steps (57 atoms): 172 s on 16 vCPUs (AMD EPYC).", "r²SCAN+rVV10 single point of a molecule in the DFT code, with a search for lower electronic states (57 atoms): 72 s on 16 vCPUs (AMD EPYC).", "search for the step's paths with the learned potential PET-MAD and D3(BJ), 2 runs (157 atoms): 3,167 to 8,434 s each on 16 vCPUs (AMD EPYC).", "r²SCAN+rVV10 search for saddles and their ends in the DFT code, with the learned potential PET-MAD choosing the steps, 2 runs (157 atoms): 4,260 to 40,829 s each on 32 vCPUs (AMD EPYC).", "rev-vdW-DF2 single point, with a search for lower electronic states, 3 runs (100 to 157 atoms): 540 to 856 s each on 32 vCPUs (AMD EPYC).", "optB88-vdW single point, with a search for lower electronic states, 3 runs (100 to 157 atoms): 659 to 986 s each on 32 vCPUs (AMD EPYC).", "RPBE single point, with a search for lower electronic states, 3 runs (100 to 157 atoms): 604 to 1,032 s each on 32 vCPUs (AMD EPYC).", "rev-vdW-DF2 single point of a molecule in the DFT code, with a search for lower electronic states (57 atoms): 38 s on 16 vCPUs (AMD EPYC).", "optB88-vdW single point of a molecule in the DFT code, with a search for lower electronic states (57 atoms): 37 s on 16 vCPUs (AMD EPYC).", "RPBE single point of a molecule in the DFT code, with a search for lower electronic states (57 atoms): 27 s on 16 vCPUs (AMD EPYC).", "rev-vdW-DF2 single points on 3 structures in the DFT code, with a search for lower electronic states, 2 runs (157 atoms): 2,021 to 2,392 s each on 32 vCPUs (AMD EPYC).", "optB88-vdW single points on 3 structures in the DFT code, with a search for lower electronic states, 2 runs (157 atoms): 2,408 to 2,578 s each on 32 vCPUs (AMD EPYC).", "RPBE single points on 3 structures in the DFT code, with a search for lower electronic states, 2 runs (157 atoms): 2,201 to 3,347 s each on 32 vCPUs (AMD EPYC, Intel Xeon).", "r²SCAN+rVV10 force constants by finite differences in the DFT code, 21 runs (100 to 157 atoms): 328 to 11,128 s each on 32 vCPUs (AMD EPYC, Intel Xeon).", "r²SCAN+rVV10 force constants by finite differences in the DFT code, 2 runs (57 atoms): 1,674 to 1,790 s each on 16 vCPUs (AMD EPYC)."]}